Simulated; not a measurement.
{"formula": "KAl3(SO4)2(OH)6", "space_group": "R-3m", "property": "sound speeds, the Debye temperature, and rough estimates of the thermal conductivity", "method": {"name": "Christoffel's equation for sound, starting from the crystal as relaxed in AM05", "program": "VASP 6.6.1", "run_in": "AM05", "by_quantity": ["Debye temperature, longitudinal speed of sound, transverse speed of sound: AM05, from the elastic constants"], "in_general": "The elastic constants, from strained cells in the ground state's own method, give the speeds and the Debye temperature. Cahill's model gives the conductivity of a glass, and Slack's formula a rough one for the crystal, with no scattering calculated and the anharmonicity guessed from Poisson's ratio. In our test on 51 measured crystals, with r²SCAN's elastic constants, Slack's was typically off by a factor of 2.6, either way. The ground state's own program gives the stresses. Our own scripts fit the elastic constants to them, and apply the published formulas."}, "structure": {"cell": {"a": 7.024, "c": 17.409}, "sites": [["K", "3a", 0, 0, 0], ["Al", "9d", 0.5, 0, 0.5], ["H", "18h", 0.1367, 0.8633, 0.5543], ["S", "6c", 0, 0, 0.3024], ["O", "6c", 0, 0, 0.3867], ["O", "18h", 0.1153, 0.8847, 0.7268], ["O", "18h", 0.1262, 0.8738, 0.14]], "relaxed_in": "AM05", "starting_structure": "a measured one from the Crystallography Open Database"}, "values": {"longitudinal_sound_speed_of_a_polycrystal_in_km/s": 6.44, "shear_sound_speed_of_a_polycrystal_in_km/s": 4.07, "Debye_mean_of_the_sound_speeds_in_km/s": 4.36, "highest_sound_speed_in_any_direction_in_km/s": 7.88, "lowest_sound_speed_in_any_direction_in_km/s": 3.59, "acoustic_impedance_of_a_polycrystal_in_MRayl": 17.9, "Debye_temperature_from_the_elastic_constants_in_K": 612, "least_lattice_thermal_conductivity_at_300_K_by_Cahill's_model_in_W/(m_K)": 1.44, "lattice_thermal_conductivity_at_300_K_by_Slack's_formula_in_W/(m_K)": 7.2}, "notes_on_the_results": {"notes": ["Sound, from the elastic constants by VASP's AM05: in a polycrystal 6.44 km/s lengthwise and 4.07 in shear, from a bulk modulus of 53.7 GPa, a shear modulus of 46.0 GPa and a density of 2.77 g/cm³. Its acoustic impedance is 17.9 MRayl.", "The three waves' speeds in km/s are 7.88, 4.88 and 3.59 along a; 4.62, 3.59 and 3.59 along c. Over all directions they range from 3.59 to 7.88.", "Debye temperature: 612 K, from a mean speed of 4.36 km/s, which is over the single crystal's directions and weights the slowest waves most.", "Cahill's model gives 1.44 W/(m K) at 300 K for the conductivity that its lattice would have as a glass, which is roughly the least that it could have.", "Slack's formula gives 7.2 W/(m K) at 300 K, for 26 atoms in the primitive cell and a Grüneisen parameter of 1.17, which is only guessed from Poisson's ratio, 0.17. No scattering of phonons was calculated."]}, "run_times": {"this_calculation": ["The learned potential PET-OMat, finite-difference Hessian to precondition DFT's relaxation, 5 runs (26 atoms): 10 to 13 s each on 4 vCPUs (AMD EPYC), summing to 62 s.", "VASP, AM05 relaxation in a fixed cell for the elastic constants, 5 runs (26 atoms, 4×4×4 k-mesh): from 52 s (2 steps) to 3.5 min (4 steps) on 32 vCPUs, summing to 13 min.", "Together these used 6.8 vCPU-hours."]}}